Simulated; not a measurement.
{"material": "amorphous SiO₂/largely crystalline HfO₂ with an oxide layer of 75% Dy and 25% Sn", "family": "dipole layers between amorphous silica and largely crystalline hafnia", "design": {"dopant": "Dy", "codopant": "Sn", "share": 25}, "added_cations_1e14_per_cm2": {"Dy": 5.44, "Sn": 1.81}, "method": "Learned potentials made this structure. NEP89 quenched the two films, and PET-MAD relaxed them, and then, with every mass set to 25 u, melted the middle of the stack at 5000 K, held it at 3200 K for 4.5 ps, cooled it to 1400 K in 9 ps and then to 100 K, and relaxed it. r²SCAN in our DFT code at 500 eV (PAW, Γ point, dipole correction) then relaxed it for up to 12 steps, towards 0.12 eV/Å. Atoms tagged 0 stayed where the potentials put them, and those tagged 2 moved as one body. The undoped stacks' and crystalline oxides' values were calculated beforehand in our DFT code, with the same PAW files. A threshold shift is the vacuum step of a blank, which is the same stack with a layer of HfO₂, less this stack's. The learned potential is poor for open 4f shells, so it melted Y in place of Dy, and only the DFT relaxation tells the two apart. There Dy is trivalent, with its 4f electrons held in the core, so their levels are left out of the gap.", "check_against_measurements": "This method missed its check: for six elements, differences between mean shifts were 0.32 V off, where 0.25 was allowed and predicting no change gives 0.44. That supports a large change's direction, and not its size. The other quantities are unchecked. Measured with Dy alone, in other stacks: about −0.25 V from a 1 nm cap, of which an unknown share reached the interface (Van Elshocht et al., Journal of Vacuum Science and Technology B 27, 209, 2009). No measured shift was compared for Sn.", "limits": "There is no silicon channel, gate metal or fixed charge, and the layer was put at the interface by hand. The potentials have no explicit long-range electrostatics. PET-MAD's energies favour large dipoles more than r²SCAN's do, so it probably exaggerates differences between layers. The slab's free faces can set its gap. The melt's height is fixed by an assumed volume for each oxide, which the added thickness mostly repeats.", "note": "This is one small glass. Its step scatters from glass to glass by 0.6 to 1.2 V, depending on the layer, so only the mean of many is a prediction. A state's shares are as our DFT code divides it among the atoms, and another division would give other shares.", "caution": "Some of these results are doubtful; see the notes after them.", "zero_of_the_shifts": "The blank only adds HfO₂ to HfO₂, which should shift nothing, yet its vacuum step lies 0.26 ± 0.05 V from that of the stack with no layer, for an unknown cause. So the zero of these shifts is unsure by about that much, and those from the blank were mostly more negative than the measured ones. This layer's mean shift is negative from the blank and positive from the stack with no layer, so the calculation doesn't show which way it moves a threshold.", "threshold_shift_of_all_cells_V": {"mean": -0.245, "standard_error": 0.073, "cells": 123, "mean_from_the_stack_with_no_layer": 0.01}, "r2SCAN": {"vacuum_step_hafnia_less_silica_eV": -1.6, "slab_gap_eV": 3.605, "highest_filled_state_shares": {"O": 0.95, "Si": 0.0, "Hf": 0.01, "Dy": 0.02, "Sn": 0.01}, "lowest_empty_state_shares": {"O": 0.59, "Si": 0.03, "Hf": 0.04, "Dy": 0.09, "Sn": 0.25}, "threshold_shift_V": 0.455, "largest_force_left_eV_per_angstrom": 0.076, "dopants": {"Dy": {"effective_coordination_number": 5.13, "oxygen_bond_angstrom": 2.256, "share_of_its_oxygens_on_Si": 0.46, "share_of_its_oxygens_on_Hf": 0.46}, "Sn": {"effective_coordination_number": 4.73, "oxygen_bond_angstrom": 2.018, "share_of_its_oxygens_on_Si": 0.4, "share_of_its_oxygens_on_Hf": 0.2}}, "Si_O_Si_bridges": 42, "oxygens_on_one_Si": 12, "O_O_bonds": 0}, "structure_from_the_learned_potentials": {"cell_angstrom": [10.5, 10.5, 29.0], "elements": "O O O O O O O O O Si O O Si Si O Si Si Si O O O O O O O Si O O O O O Si O O O O O O O O O O Si Si Si O Si O O O Si O O O Si Si O O Si Si Si O Si O Si Si O O Si O Si Si O Hf O O Hf Hf Hf O O Hf Hf O O O O Hf O O O O Hf Hf Hf Hf Hf O O O O Hf Hf O O O Hf O Hf O O O Hf Hf O O Hf O O Hf O Hf O O O Hf Hf O O O O O O Hf O O O O O O O O O O Dy O O O Dy O O O Sn O O Dy Dy Dy O O Dy O O O Sn", "tags": "011011101101010001010010001001110010000111001101111111010001000001001111211122121221111211221111112221122222122211212222221212211111221222121111111111111111111111111", "positions_angstrom": [[2.528, 2.356, 7.671], [3.042, 7.76, 10.765], [9.389, 0.071, 10.441], [9.384, 2.866, 5.398], [1.413, 0.39, 11.901], [10.206, 8.882, 16.84], [9.164, 8.616, 13.097], [5.701, 1.542, 8.056], [5.194, 2.096, 10.593], [2.614, 8.564, 9.403], [9.777, 0.232, 5.668], [10.224, 6.154, 12.15], [1.121, 2.605, 8.445], [9.43, 7.415, 16.662], [4.651, 5.591, 5.129], [5.046, 5.304, 8.283], [5.757, 1.38, 6.444], [10.174, 9.41, 9.547], [10.267, 6.33, 7.484], [10.122, 6.514, 17.856], [6.161, 8.542, 7.786], [0.676, 4.146, 8.289], [5.633, 8.166, 10.504], [8.3, 8.687, 6.116], [2.06, 7.514, 8.269], [2.782, 2.344, 6.052], [4.947, 6.229, 12.213], [6.246, 7.569, 5.343], [6.214, 5.723, 7.251], [9.779, 7.978, 10.192], [1.288, 9.538, 9.548], [9.265, 6.6, 10.903], [2.756, 3.814, 5.365], [6.211, 10.37, 5.969], [7.644, 2.129, 9.647], [10.495, 1.789, 7.604], [9.468, 9.701, 8.123], [2.093, 6.323, 5.959], [4.251, 1.66, 5.83], [3.977, 9.409, 8.957], [1.276, 2.232, 9.985], [6.742, 10.208, 9.714], [6.706, 8.83, 6.289], [8.045, 3.649, 5.985], [4.542, 7.01, 10.907], [5.315, 3.325, 13.033], [3.29, 5.213, 5.947], [6.68, 9.283, 12.858], [9.659, 6.783, 15.21], [4.56, 6.184, 9.494], [4.625, 2.244, 12.108], [5.788, 4.017, 8.962], [7.709, 0.941, 11.973], [7.823, 6.906, 11.67], [1.117, 7.121, 6.998], [6.594, 0.378, 13.048], [1.428, 1.684, 5.404], [7.371, 4.934, 5.156], [9.78, 4.975, 8.25], [1.572, 1.942, 11.567], [6.162, 5.963, 5.646], [6.855, 2.518, 6.008], [9.676, 9.382, 6.552], [8.59, 4.231, 7.425], [10.389, 1.69, 5.972], [5.603, 9.12, 9.215], [3.717, 4.89, 7.477], [0.492, 8.458, 6.306], [7.848, 0.687, 10.354], [9.225, 5.446, 9.739], [6.062, 2.499, 9.303], [7.647, 7.984, 12.947], [3.438, 9.112, 23.871], [3.374, 4.042, 18.542], [7.238, 2.468, 16.654], [5.042, 0.785, 12.806], [1.688, 2.712, 23.441], [1.689, 7.96, 23.439], [10.49, 4.257, 17.921], [6.94, 6.671, 23.808], [3.46, 2.768, 20.054], [3.438, 5.296, 22.341], [5.189, 7.96, 23.44], [8.712, 0.407, 18.25], [6.875, 2.841, 19.514], [3.358, 0.266, 16.362], [6.905, 0.292, 20.203], [10.442, 0.047, 22.34], [10.419, 5.408, 20.2], [1.567, 10.294, 18.259], [10.436, 3.862, 23.865], [5.187, 9.427, 22.052], [1.777, 1.453, 19.636], [5.202, 1.637, 19.728], [5.017, 6.72, 19.749], [10.205, 9.485, 18.855], [6.602, 4.173, 17.585], [0.325, 8.046, 19.985], [10.439, 6.673, 23.807], [3.44, 1.422, 23.814], [1.689, 4.176, 22.049], [7.085, 9.579, 18.245], [3.697, 9.404, 18.027], [8.691, 9.431, 22.048], [1.691, 1.449, 21.859], [8.692, 6.702, 21.853], [8.688, 2.71, 23.434], [10.44, 9.114, 23.865], [8.546, 1.742, 19.776], [6.936, 3.86, 23.861], [5.185, 1.448, 21.853], [6.94, 1.421, 23.804], [8.76, 6.485, 19.593], [1.644, 6.627, 19.715], [5.188, 6.699, 21.856], [10.148, 2.797, 19.277], [5.187, 2.71, 23.434], [8.688, 4.179, 22.046], [8.694, 1.451, 21.852], [10.438, 5.296, 22.339], [1.691, 6.698, 21.856], [6.939, 0.044, 22.338], [10.462, 0.431, 20.257], [3.439, 3.863, 23.867], [3.186, 7.885, 19.398], [6.938, 5.296, 22.339], [3.439, 0.045, 22.345], [10.11, 3.645, 16.06], [7.865, 7.556, 17.118], [6.893, 5.902, 20.178], [3.389, 5.434, 20.233], [3.441, 0.265, 20.095], [1.692, 9.424, 22.047], [8.69, 7.963, 23.436], [1.847, 2.74, 18.04], [3.438, 6.671, 23.811], [10.439, 1.421, 23.811], [5.186, 4.177, 22.045], [6.442, 9.636, 16.344], [6.939, 9.112, 23.864], [6.236, 5.109, 15.843], [3.873, 8.101, 16.64], [8.428, 4.77, 18.262], [1.504, 5.934, 14.07], [1.233, 10.435, 15.936], [8.434, 8.485, 19.372], [4.868, 2.85, 17.766], [10.04, 1.074, 14.933], [5.389, 1.068, 16.11], [3.04, 2.48, 11.992], [8.366, 3.832, 13.859], [5.611, 8.271, 18.688], [8.585, 2.4, 15.228], [7.006, 7.142, 14.15], [5.013, 5.417, 18.221], [0.07, 4.401, 13.756], [10.098, 0.212, 12.886], [6.409, 5.045, 13.546], [1.004, 9.281, 14.137], [7.087, 1.034, 14.441], [5.879, 7.427, 16.098], [5.314, 0.3, 18.224], [1.806, 5.294, 18.144], [0.438, 2.674, 12.489], [0.373, 7.471, 13.74]]}, "structure_after_r2SCAN": {"cell_angstrom": [10.5, 10.5, 29.0], "elements": "O O O O O O O O O Si O O Si Si O Si Si Si O O O O O O O Si O O O O O Si O O O O O O O O O O Si Si Si O Si O O O Si O O O Si Si O O Si Si Si O Si O Si Si O O Si O Si Si O Hf O O Hf Hf Hf O O Hf Hf O O O O Hf O O O O Hf Hf Hf Hf Hf O O O O Hf Hf O O O Hf O Hf O O O Hf Hf O O Hf O O Hf O Hf O O O Hf Hf O O O O O O Hf O O O O O O O O O O Dy O O O Dy O O O Sn O O Dy Dy Dy O O Dy O O O Sn", "tags": "011011101101010001010010001001110010000111001101111111010001000001001111211122121221111211221111112221122222122211212222221212211111221222121111111111111111111111111", "positions_angstrom": [[2.528, 2.356, 7.671], [2.999, 7.776, 10.751], [9.348, 0.059, 10.42], [9.384, 2.866, 5.398], [1.317, 0.345, 11.866], [9.937, 8.774, 16.591], [9.059, 8.542, 13.054], [5.701, 1.542, 8.056], [5.177, 2.134, 10.616], [2.595, 8.58, 9.387], [9.777, 0.232, 5.668], [10.185, 6.126, 12.098], [1.121, 2.605, 8.445], [9.134, 7.323, 16.418], [4.651, 5.591, 5.129], [5.046, 5.304, 8.283], [5.757, 1.38, 6.444], [10.168, 9.408, 9.539], [10.267, 6.33, 7.484], [9.785, 6.441, 17.649], [6.161, 8.542, 7.786], [0.676, 4.146, 8.289], [5.587, 8.154, 10.489], [8.3, 8.687, 6.116], [2.06, 7.514, 8.269], [2.782, 2.344, 6.052], [4.85, 6.153, 12.136], [6.246, 7.569, 5.343], [6.214, 5.723, 7.251], [9.783, 7.976, 10.181], [1.276, 9.557, 9.517], [9.239, 6.592, 10.861], [2.756, 3.814, 5.365], [6.211, 10.37, 5.969], [7.62, 2.132, 9.645], [10.495, 1.789, 7.604], [9.468, 9.701, 8.123], [2.093, 6.323, 5.959], [4.251, 1.66, 5.83], [3.958, 9.417, 8.937], [1.23, 2.208, 9.975], [6.704, 10.202, 9.697], [6.706, 8.83, 6.289], [8.045, 3.649, 5.985], [4.479, 7.005, 10.867], [5.153, 3.179, 13.175], [3.29, 5.213, 5.947], [6.6, 9.219, 12.724], [9.462, 6.623, 15.012], [4.521, 6.219, 9.442], [4.533, 2.175, 12.113], [5.781, 4.03, 8.986], [7.636, 0.906, 11.937], [7.772, 6.869, 11.567], [1.117, 7.121, 6.998], [6.496, 0.293, 12.958], [1.428, 1.684, 5.404], [7.371, 4.934, 5.156], [9.78, 4.975, 8.25], [1.484, 1.899, 11.555], [6.162, 5.963, 5.646], [6.855, 2.518, 6.008], [9.676, 9.382, 6.552], [8.59, 4.231, 7.425], [10.389, 1.69, 5.972], [5.574, 9.108, 9.202], [3.717, 4.89, 7.477], [0.492, 8.458, 6.306], [7.812, 0.677, 10.321], [9.201, 5.434, 9.714], [6.039, 2.502, 9.309], [7.554, 7.917, 12.855], [3.105, 8.992, 23.603], [3.049, 3.94, 18.28], [6.983, 2.434, 16.464], [4.936, 0.676, 12.716], [1.356, 2.592, 23.173], [1.357, 7.84, 23.17], [10.18, 4.177, 17.769], [6.608, 6.551, 23.539], [3.139, 2.668, 19.793], [3.105, 5.176, 22.072], [4.856, 7.84, 23.171], [8.398, 0.286, 17.97], [6.56, 2.731, 19.284], [3.082, 0.246, 16.164], [6.584, 0.174, 19.94], [10.11, -0.073, 22.072], [10.114, 5.283, 19.931], [1.257, 10.178, 18.044], [10.104, 3.742, 23.596], [4.855, 9.307, 21.783], [1.446, 1.344, 19.383], [4.885, 1.537, 19.47], [4.676, 6.632, 19.476], [9.879, 9.354, 18.606], [6.302, 4.109, 17.385], [-0.053, 7.92, 19.774], [10.107, 6.553, 23.539], [3.108, 1.302, 23.545], [1.357, 4.056, 21.781], [6.768, 9.474, 17.929], [3.414, 9.326, 17.756], [8.359, 9.311, 21.779], [1.359, 1.329, 21.591], [8.36, 6.582, 21.585], [8.356, 2.59, 23.166], [10.107, 8.994, 23.597], [8.218, 1.608, 19.511], [6.604, 3.74, 23.592], [4.853, 1.328, 21.585], [6.608, 1.301, 23.536], [8.44, 6.4, 19.375], [1.322, 6.551, 19.46], [4.856, 6.579, 21.587], [9.836, 2.667, 19.078], [4.855, 2.59, 23.166], [8.356, 4.059, 21.778], [8.362, 1.331, 21.583], [10.106, 5.176, 22.071], [1.359, 6.578, 21.587], [6.607, -0.076, 22.07], [10.124, 0.3, 19.996], [3.106, 3.743, 23.598], [2.862, 7.794, 19.134], [6.606, 5.176, 22.07], [3.106, -0.075, 22.076], [9.845, 3.583, 15.902], [7.559, 7.539, 16.79], [6.55, 5.808, 19.902], [3.058, 5.334, 19.969], [3.136, 0.165, 19.833], [1.359, 9.304, 21.779], [8.358, 7.843, 23.167], [1.515, 2.632, 17.8], [3.106, 6.551, 23.542], [10.107, 1.301, 23.542], [4.854, 4.057, 21.776], [6.042, 9.552, 16.052], [6.607, 8.992, 23.596], [6.011, 5.065, 15.652], [3.499, 8.032, 16.374], [8.124, 4.69, 18.061], [1.416, 5.853, 14.074], [0.975, 10.402, 15.784], [8.089, 8.376, 19.088], [4.567, 2.769, 17.51], [9.834, 1.038, 14.795], [5.095, 1.054, 15.852], [2.958, 2.414, 11.974], [8.209, 3.776, 13.685], [5.285, 8.166, 18.381], [8.359, 2.347, 15.06], [6.83, 7.079, 14.006], [4.667, 5.335, 17.96], [-0.072, 4.352, 13.719], [9.972, 0.126, 12.795], [6.296, 4.962, 13.426], [0.878, 9.22, 14.014], [6.949, 0.942, 14.357], [5.526, 7.353, 15.829], [5.038, 0.233, 17.952], [1.486, 5.208, 17.899], [0.355, 2.635, 12.465], [0.304, 7.385, 13.694]]}, "notes_on_the_results": {"known_limit": "Where our DFT code holds a lanthanide's 4f shell in the core, it uses pslibrary's PAW files with an added f projector. That projector was set by agreement with VASP, so a repeat in VASP isn't wholly independent. "}, "run_times": ["melt and quench of 2 cells with the learned potential PET-MAD, 64 runs (165 atoms): 2,145 to 5,283 s each on 4 vCPUs (AMD EPYC, Intel Xeon).", "r²SCAN relaxation in our DFT code, 126 runs (165 atoms): 118 to 1,327 s each on 16 vCPUs (AMD EPYC, Intel Xeon).", "HSE06 single point in our DFT code, 4 runs (165 atoms): 868 to 1,175 s each on 16 vCPUs (AMD EPYC, Intel Xeon)."]}